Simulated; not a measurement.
{"formula": "Sc4Ti3O12", "space_group": "P-1", "property": "effective masses", "method": {"name": "r²SCAN without spin–orbit coupling or phonons, as the bare bands' conductivity masses, averaged over each edge's carriers at 300 K", "program": "The DFT code and BoltzTraP2 26.3.1"}, "notes": ["A carrier's mass is the harmonic mean over directions.", "The distance to the next band is the least at one k-point, among the states within 0.1 eV of the edge.", "A density-of-states mass gives the effective density of states at 300 K, and can lie under the conductivity mass where a band isn't parabolic.", "Coordinates of k are in the reciprocal axes of the conventional cell.", "The remaining notes are on the crystal's structure and ground state.", "In a wide-gap oxide of Ti, V, Nb, Ta, Mo or W, the gap in r²SCAN is typically 0 to 15% below the measured edge of absorption, by our tests."], "caution": "Some of these results are doubtful; see the notes after them.", "structure": {"cell": {"a": 5.874, "b": 6.027, "c": 12.067, "alpha": 99.55, "beta": 99.97, "gamma": 98.63}, "sites": [["Sc", "2i", 0.1133, 0.1363, 0.407], ["Sc", "2i", 0.1988, 0.3867, 0.683], ["Sc", "2i", 0.198, 0.3831, 0.1837], ["Sc", "2i", 0.3672, 0.6934, 0.9474], ["Ti", "2i", 0.1043, 0.1551, 0.9134], ["Ti", "2i", 0.3445, 0.6606, 0.4441], ["Ti", "2i", 0.492, 0.9877, 0.7395], ["O", "2i", 0.0694, 0.8259, 0.9634], ["O", "2i", 0.0828, 0.4086, 0.8403], ["O", "2i", 0.0824, 0.4205, 0.3406], ["O", "2i", 0.096, 0.8165, 0.4595], ["O", "2i", 0.1727, 0.0262, 0.2018], ["O", "2i", 0.1929, 0.0469, 0.6945], ["O", "2i", 0.3149, 0.4255, 0.0393], ["O", "2i", 0.3227, 0.4254, 0.5363], ["O", "2i", 0.4122, 0.0883, 0.9048], ["O", "2i", 0.4119, 0.6924, 0.2939], ["O", "2i", 0.4292, 0.6889, 0.7777], ["O", "2i", 0.4713, 0.1255, 0.4103]], "relaxed_in": "r²SCAN", "starting_structure": "a calculated one from the Materials Project"}, "values": {"electron_mass_mₑ": 8.4, "electron_masses_by_direction_mₑ": {"at 5° from [1−10]": 5.1, "at 7° from [110]": 8.1, "at 3° from the normal to the ab plane": 27}, "electron_density_of_states_mass_mₑ": 7.3, "effective_density_of_conduction_states_at_300_K_per_cm3": 5e+20, "conduction_bottom_at": "Γ", "distance_to_the_next_conduction_band_eV": 0.03, "hole_mass_mₑ": 5.0, "hole_masses_by_direction_mₑ": {"at 18° from the normal to the bc plane": 2.8, "at 6° from [01−1]": 6.8, "at 30° from [1−1−1]": 9.9}, "hole_density_of_states_mass_mₑ": 8.8, "effective_density_of_valence_states_at_300_K_per_cm3": 6.5e+20, "valence_top_at": "near k = (0.31, −0.49, 0.41)", "distance_to_the_next_valence_band_eV": 0.01}, "ground_state": {"method": "r²SCAN", "program": "dft", "energy_above_hull_meV_per_atom": 11, "magnetic_order": "none"}, "notes_on_the_results": {"notes": ["The valence band comes within 0.02 eV of its top at Γ too."], "on_the_method": {"known_error": "We have no test on bands as narrow as its electrons' and holes', whose masses depend strongly on the functional, and whose real carriers often hop as small polarons."}}, "run_times": {"this_property": ["r²SCAN single point with band energies, 6 runs (38 atoms, 24 k-points): from 11 s (bands at 2 k-points) to 75 s (bands at 320 k-points) on 16 vCPUs (AMD EPYC), summing to 5.1 min.", "BoltzTraP2, band interpolation and Boltzmann transport (38 atoms, 15 bands, 496 irreducible k-points): 12 s on 4 vCPUs (AMD EPYC).", "Together these used 82 vCPU-minutes."]}}